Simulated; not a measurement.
{"formula": "C30H36Br2N2O4", "space_group": "P-1", "property": "band gap", "method": {"name": "HSE06, without phonons or spin–orbit coupling, but for the values that name the coupling", "program": "dft", "known_error": ""}, "notes": ["Coordinates of k are in the reciprocal axes of the conventional cell."], "structure": {"cell": {"a": 4.519, "b": 8.245, "c": 18.203, "alpha": 86.94, "beta": 85, "gamma": 89.33}, "sites": [["C", "2i", 0.0407, 0.0674, 0.4756], ["C", "2i", 0.0559, 0.6438, 0.5666], ["C", "2i", 0.1162, 0.7857, 0.515], ["C", "2i", 0.1523, 0.4622, 0.253], ["C", "2i", 0.168, 0.5907, 0.1226], ["C", "2i", 0.196, 0.7188, 0.9918], ["C", "2i", 0.2342, 0.8443, 0.8607], ["C", "2i", 0.2466, 0.6074, 0.2014], ["C", "2i", 0.2539, 0.4819, 0.3294], ["C", "2i", 0.2707, 0.0554, 0.4179], ["C", "2i", 0.2672, 0.7355, 0.0713], ["C", "2i", 0.3091, 0.8599, 0.9399], ["C", "2i", 0.3364, 0.7725, 0.4583], ["C", "2i", 0.356, 0.2029, 0.3712], ["C", "2i", 0.4098, 0.9055, 0.4092], ["H", "2i", 0.0452, 0.2926, 0.0099], ["H", "2i", -0.0062, 0.8452, 0.8569], ["H", "2i", 0.0726, 0.4254, 0.8777], ["H", "2i", 0.089, 0.5524, 0.7431], ["H", "2i", 0.1455, 0.7191, 0.2229], ["H", "2i", 0.1454, 0.5865, 0.3544], ["H", "2i", 0.1632, 0.8467, 0.0925], ["H", "2i", 0.2176, 0.974, 0.9608], ["H", "2i", 0.2485, 0.3508, 0.2307], ["H", "2i", 0.2702, 0.4792, 0.1014], ["H", "2i", 0.292, 0.6047, 0.9718], ["H", "2i", 0.3201, 0.7303, 0.8388], ["H", "2i", 0.3286, 0.9429, 0.8238], ["H", "2i", 0.4552, 0.6584, 0.4527], ["H", "2i", 0.4875, 0.6241, 0.2012], ["H", "2i", 0.4935, 0.4974, 0.3268], ["H", "2i", 0.4496, 0.1313, 0.0586], ["H", "2i", 0.5076, 0.7518, 0.0726], ["O", "2i", 0.2044, 0.5194, 0.5629], ["O", "2i", 0.4268, 0.7915, 0.6735], ["N", "2i", 0.1798, 0.3414, 0.3804], ["Br", "2i", 0.3036, 0.1389, 0.6691]], "relaxed_in": "r²SCAN+rVV10", "starting_structure": "a measured one from the Crystallography Open Database"}, "values": {"band_gap_eV": 2.57, "gap_type": "indirect, but nearly direct", "valence_top_at": "zone-boundary point k = (0.5, 0.5, 0)", "conduction_bottom_at": "zone-boundary point k = (0, 0.5, 0.5)", "least_direct_gap_eV": 2.59, "least_direct_gap_at": "zone-boundary point k = (0.5, 0.5, 0)", "band_gap_with_spin_orbit_eV": 2.56}, "ground_state": {"method": "r²SCAN+rVV10", "program": "dft", "energy_above_hull_meV_per_atom": 159, "band_gap_eV": 1.96, "magnetic_order": "none"}, "notes_on_the_results": {"notes": ["The gap with spin–orbit coupling is HSE06's, less the 0.01 eV that the coupling takes from the gap in r²SCAN on this structure."]}, "run_times": {"this_property": ["HSE06 single point with band energies (74 atoms, 18 k-points, bands at 8 k-points): 72 s on 32 vCPUs (Intel Xeon).", "r²SCAN single point, 2 runs (74 atoms): 16 s (18 k-points) and 29 s (60 k-points) on 16 vCPUs (Intel Xeon).", "r²SCAN single point with band energies, 3 runs (74 atoms, 18 k-points): from 19 s (bands at 30 k-points) to 54 s (bands at 83 k-points) on 16 vCPUs (Intel Xeon), summing to 1.7 min.", "r²SCAN+SOC single point with band energies (74 atoms, 18 k-points, with a search for the band edges over many further k-points): 19 s on 16 vCPUs (AMD EPYC).", "Together these used 83 vCPU-minutes.", "Of these, the runs added for a study of the band edges with spin–orbit coupling (methods run: r²SCAN, r²SCAN+SOC) used 45 vCPU-minutes.", "A calculation may also rest on runs that weren't added for it."]}}